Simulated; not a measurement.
{"formula": "AgMg2F5", "space_group": "Cmcm", "property": "refractive index and optical absorption", "method": {"name": "r²SCAN by independent particles, moved to HSE06's gap, without excitons, local fields, phonons or spin–orbit coupling", "program": "dft", "known_error": "In our tests on 54 crystals with direct gaps over 1.2 eV, it missed the refractive index measured below the gap by 3% on average, while Abbe numbers were about a quarter too high, and absorption near the edge was often only half the measured."}, "notes": ["The onsets rest on HSE06's gap, which is too narrow in such halides, and leave out excitons, which lower a real edge and so take back part of that error. In our tests on five, that gap lay from 1.5 eV under the measured edge of absorption to 0.3 above it.", "The remaining notes are on the crystal's structure and ground state.", "r²SCAN puts Cu's and Ag's filled d levels too high, so such a compound's gap is typically 1 to 2 eV too narrow, and can close."], "structure": {"cell": {"a": 3.897, "b": 10.141, "c": 10.009}, "sites": [["Ag", "4c", 0, 0.0675, 0.25], ["Mg", "8f", 0, 0.357, 0.0604], ["F", "4c", 0, 0.308, 0.25], ["F", "8f", 0, 0.1759, 0.5348], ["F", "8f", 0, 0.4547, 0.6134]], "relaxed_in": "r²SCAN", "starting_structure": "a calculated one from the Alexandria database"}, "values": {"refractive_index_at_long_wavelengths": 1.47, "electronic_permittivity": 2.17, "refractive_index_at_589_nm": 1.48, "refractive_index_at_589_nm_by_polarisation": {"along a": 1.48, "along b": 1.49, "along c": 1.48}, "birefringence_at_long_wavelengths": 0.011, "birefringence_at_589_nm": 0.011, "abbe_number": 76, "onset_of_direct_absorption_at_1_per_μm_eV": 5.55, "onset_above_band_gap_eV": 1.27, "onset_of_direct_absorption_at_10_per_μm_eV": 8.1, "direct_absorption_at_589_nm_per_μm": 0, "efficiency_of_an_ideal_solar_cell_0.5_μm_thick_by_direct_absorption_percent": 0.0}, "ground_state": {"method": "r²SCAN", "program": "dft", "energy_above_hull_meV_per_atom": 51, "magnetic_order": "none"}, "notes_on_the_results": {"notes": ["Every transition is moved up by 1.50 eV, which makes the least direct gap 4.28 eV, as in HSE06. That is also its band gap.", "The transition across r²SCAN's least direct gap, at Γ, is forbidden or nearly so: its Kane energy 2|p|²/m is under 0.01 eV. The first transition at that point whose mean Kane energy is 1 eV or more lies 2.93 eV higher.", "Direct absorption that is under 1 per μm, but can still matter in a thick piece, begins at the least direct gap of 4.28 eV.", "Some polarisation reaches 1 per μm at 5.44 eV, and at 5.92 eV all of them do, a spread of 0.48 eV. By axis, it is first reached at 5.56 eV along a, 5.44 eV along b and 5.92 eV along c.", "Up to 11 eV, the mean ε₂, smoothed, has a peak of 1.5 at 9.9 eV."]}, "run_times": {"this_property": ["HSE06 single point with band energies (16 atoms, 81 k-points, bands at 4 k-points): 34 s on 16 vCPUs (AMD EPYC).", "r²SCAN single point with independent-particle optics, 2 runs (16 atoms, 80 k-points): 16 s (1 k-point for the optics, 25 empty bands) and 4.7 min (45 empty bands) on 4 vCPUs (AMD EPYC).", "Together these used 29 vCPU-minutes."]}}